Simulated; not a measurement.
{"formula": "Li2GaAlSi2O8·2H2O", "space_group": "P2_1", "property": "relaxed structure and formation energy", "method": {"name": "r²SCAN", "program": "dft", "known_error": "On oxides and halides in our tests, it missed measured formation enthalpies by 0.07 eV per atom and volumes by 1% on average. Its competing phases and elements may have used any of our builds. Put on one zero, their energies agreed within 0.13 meV per atom in nine of ten, but about one magnetic run in fifty ended in another state."}, "notes": ["A learned potential took the relaxation's first steps, and DFT finished it. No distortion of lower symmetry was looked for, except any that an order of spins or orbitals brings, so the crystal may be unstable against one.", "The hull is built from a list of measured and predicted phases of these elements, in the same method. Most of those were relaxed by a learned potential and then loosely by DFT, which in a few left the potential's cell as it was.", "The formation energy leaves out zero-point energy, which matters with so much hydrogen.", "A label such as Li1 counts that element's sites, in the structure's order.", "Our list of phases has no other structure of this formula, so none was compared.", "The relaxed crystal is itself among the listed phases, one from the Materials Project.", "The gap in r²SCAN is typically 20 to 30% too narrow, by our tests."], "structure": {"cell": {"a": 8.148, "b": 4.983, "c": 10.566, "beta": 90.06}, "sites": [["Li", "2a", 0.1787, 0, 0.3085], ["Li", "2a", 0.314, 0.9974, 0.8114], ["Ga", "2a", 0.4161, 0.4942, 0.6531], ["Al", "2a", 0.0833, 0.4909, 0.1543], ["H", "2a", 0.0453, 0.878, 0.5163], ["H", "2a", 0.1675, 0.1278, 0.5191], ["H", "2a", 0.3309, 0.1165, 0.028], ["H", "2a", 0.454, 0.8705, 0.0194], ["Si", "2a", 0.1254, 0.4897, 0.8579], ["Si", "2a", 0.3704, 0.4915, 0.3549], ["O", "2a", 0.0425, 0.8315, 0.1832], ["O", "2a", 0.0764, 0.0442, 0.4743], ["O", "2a", 0.1017, 0.8083, 0.8282], ["O", "2a", 0.1642, 0.4297, 0.0051], ["O", "2a", 0.2234, 0.3737, 0.2671], ["O", "2a", 0.2771, 0.371, 0.7751], ["O", "2a", 0.3259, 0.4169, 0.5003], ["O", "2a", 0.3873, 0.813, 0.33], ["O", "2a", 0.4177, 0.0348, 0.9783], ["O", "2a", 0.455, 0.8507, 0.6838]], "relaxed_in": "r²SCAN", "before_relaxation": {"source": "a calculated one from the Materials Project", "space_group": "P2_1", "cell": {"a": 8.319, "b": 5.053, "c": 10.605, "beta": 90.06}, "sites": [["Li", "2a", 0.1793, 0, 0.3116], ["Li", "2a", 0.3135, 0.9978, 0.8138], ["Ga", "2a", 0.4182, 0.4954, 0.6551], ["Al", "2a", 0.0808, 0.4929, 0.1561], ["H", "2a", 0.0392, 0.856, 0.5184], ["H", "2a", 0.1698, 0.0867, 0.5354], ["H", "2a", 0.3302, 0.0852, 0.0379], ["H", "2a", 0.4605, 0.8564, 0.0188], ["Si", "2a", 0.1249, 0.492, 0.8571], ["Si", "2a", 0.3699, 0.4929, 0.3536], ["O", "2a", 0.0392, 0.8313, 0.1863], ["O", "2a", 0.0828, 0.0205, 0.4819], ["O", "2a", 0.1007, 0.8082, 0.8244], ["O", "2a", 0.16, 0.436, 0.0058], ["O", "2a", 0.2201, 0.3765, 0.2695], ["O", "2a", 0.2775, 0.3734, 0.7766], ["O", "2a", 0.3294, 0.4232, 0.5008], ["O", "2a", 0.3882, 0.8116, 0.324], ["O", "2a", 0.4152, 0.0205, 0.9826], ["O", "2a", 0.4593, 0.8494, 0.6883]]}}, "values": {"formation_energy_eV_per_atom": -2.279, "energy_above_hull_meV_per_atom": 8, "cohesive_energy_eV_per_atom": 5.11, "band_gap_eV": 5.22, "gap_is_direct": false, "least_direct_gap_eV": 5.28, "density_g_per_cm3": 2.56, "volume_Å3_per_atom": 10.72, "magnetic_order": "none", "dimensions_of_bonding": 3, "is_polar": true, "nearest_neighbours_Å": {"H–O": 0.97, "Si–O": 1.62, "Al–O": 1.74, "Ga–O": 1.81, "Li–O": 1.92}, "neighbours": {"Li1 and Li2": "4 O at 1.92 to 1.98 Å [LiO₄ tetrahedron, angles 99 to 115°]", "Ga": "4 O at 1.81 to 1.85 Å [GaO₄ tetrahedron, angles 108 to 116°]", "Al": "4 O at 1.74 to 1.77 Å [AlO₄ tetrahedron]", "H1, H2 and H4": "1 O at 0.97 Å, facing 1 O at 1.94 to 1.97 Å (O–H···O 141 to 152°)", "H3": "1 O at 0.97 Å, facing 1 O at 2.08 Å (O–H···O 137°)", "Si1 and Si2": "4 O at 1.62 to 1.64 Å [SiO₄ tetrahedron, angles 107 to 113°]", "O1, O3 and O5": "1 Si at 1.62 to 1.64 Å, 1 Al at 1.75 to 1.77 Å and 1 Li at 1.92 to 1.98 Å", "O2 and O9": "2 H at 0.97 Å (109 to 110° apart) and 1 Li at 1.95 to 1.96 Å", "O4": "1 Si at 1.62 Å and 1 Al at 1.74 Å (Si–O–Al 140°)", "O6, O8 and O10": "1 Si at 1.63 to 1.64 Å, 1 Ga at 1.82 to 1.85 Å and 1 Li at 1.92 to 1.95 Å", "O7": "1 Si at 1.62 Å and 1 Ga at 1.81 Å (Si–O–Ga 135°)"}, "shortest_distances_of_other_pairs_Å": {"Li–Si": 2.94, "Al–Si": 3.01, "Ga–Si": 3.03, "Li–Al": 3.04, "Li–Ga": 3.1}, "lowest_mixture_of_other_formulas": [{"formula": "LiAlSiO4", "space_group": "R3", "share_of_atoms": 0.35, "formation_energy_eV_per_atom": -3.042, "structure_is_from": "the Materials Project"}, {"formula": "LiGaSiO4", "space_group": "R3", "share_of_atoms": 0.35, "formation_energy_eV_per_atom": -2.597, "structure_is_from": "the Materials Project"}, {"formula": "H2O", "space_group": "Cmc2_1", "share_of_atoms": 0.3, "formation_energy_eV_per_atom": -1.045, "structure_is_from": "the Materials Project"}], "energy_above_that_mixture_meV_per_atom": 8}, "notes_on_the_results": {"notes": ["Through its 4 O, Li1 shares corners with 1 Ga, 2 Al and 3 Si. Through its 4 O, Li2 shares corners with 2 Ga, 1 Al and 3 Si. Through its 4 O, Ga shares corners with 3 Li and 4 Si. Through its 4 O, Al shares corners with 3 Li and 4 Si. Through its 4 O, Si1 shares corners with 3 Li, 1 Ga and 3 Al. Through its 4 O, Si2 shares corners with 3 Li, 3 Ga and 1 Al.", "The formation energy is relative to bcc Li, α-Ga, fcc Al, H₂ molecules, diamond Si and O₂ molecules.", "No moments survive from a start with parallel spins.", "The band gap is indirect, from a point near k = (0.5, 0.43, 0) to Γ. The least direct gap lies at Γ. Here k is in the reciprocal axes of the conventional cell."]}, "run_times": {"relaxation_and_ground_state": ["The learned potential PET-MAD, first guess at the structure, which DFT may not use (40 atoms): 21 s on 4 vCPUs (Intel Xeon).", "r²SCAN single point, 2 runs (40 atoms): 7 s (24 k-points, spin-polarised) and 27 s (96 k-points) on 16 vCPUs.", "r²SCAN relaxation (40 atoms, 24 k-points, 7 steps): 20 s on 16 vCPUs (Intel Xeon).", "r²SCAN single point with band energies, 3 runs (40 atoms, 24 k-points): from 15 s (bands at 9 k-points) to 33 s (bands at 72 k-points) on 16 vCPUs (Intel Xeon), summing to 64 s.", "Together these used 33 vCPU-minutes."]}}